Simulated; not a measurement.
{"film": "amorphous Ge₂As₃Se₅", "guest": "Au", "charge": "+1", "method": "Plane-wave PAW DFT in our DFT code, at Γ, in fixed periodic cells with one added atom of the guest. Many starts were proposed by a learned potential, and r²SCAN found every structure here, with a cutoff of 330 eV, coarse grids and a held total spin. Energies are single points at those structures, with a free spin and the program's search for lower electronic states, in r²SCAN, r²SCAN+rVV10 and PBEsol at 570 eV, and in HSE06 and DD-PBE0 at 510 eV. (The cutoffs are smooth, and the program's warnings quote their upper ends, 10% higher.) Another method may prefer another site, spin or path than r²SCAN's. DD-PBE0 is PBE0 with 1/ε∞ of exact exchange, here 0.14. A full shell with a wide gap was tested for a magnetic state only in r²SCAN. There is no spin–orbit coupling, and no thermal or zero-point term. A cell's highest filled and lowest empty Kohn–Sham levels are given where they lie at the guest, shifted for its images, which can put them outside the gap.", "cells": "The film is modelled by 6 periodic cells, with no surface, which were chosen from 10 for a low energy and a wide gap. First a learned NEP potential quenched them from the melt at a median rate of about 0.5 K/ps under 0.3 GPa, and the learned PET-MAD-S 1.6 annealed those. r²SCAN, in an earlier build of our DFT code, then aged each by keeping whichever of over 100 local disturbances lowered it, and r²SCAN+rVV10 relaxed it to zero stress. This record uses 2 of them.", "check_against_measurements": "This film and charge haven't been checked. In the method's main check, which it missed, singly charged ions' barriers in SiO₂ and As₂Se₃ were about a quarter too low. Six looser comparisons were from 56% too low to 31% too high, and four disputed or doubtful measurements were missed by factors of 2 to 9.", "known_errors": "Cells' barriers scatter by a median 21% of their mean. A missed chain leaves a barrier too high, and a missed site too low. Searched twice as hard from another seed, 11 barriers under 2.8 eV moved by a mean of 7% (37% at worst). Higher ones are usually too high: 11 moved by a mean of 12% (39% at worst), mostly downwards. The RPA, at r²SCAN's structures, differed from 113 full shells' barriers by a mean of 4%, and VASP's r²SCAN from 14 barriers by 1%. In cells four times as large, 9 barriers at charge +1 moved by a mean of 1.4%, and 3 other saddles weren't found again. Real films have rarer and deeper traps, and other defects, than a few small cells do.", "film_alone": {"atoms_in_a_cell": {"As": 30, "Ge": 20, "Se": 50}, "density_g_per_cm3": 4.48, "r²SCAN_permittivity_at_Γ_as_a_median_of_three_cells": {"static": 9.21, "optical": 6.99}, "gap_at_Γ_eV": {"r²SCAN": 1.32, "r²SCAN+rVV10": 1.31, "PBEsol": 1.06, "HSE06": 1.78, "DD-PBE0": 1.85}, "flaws_summed_over_these_cells": {"As with 4 bonds": 1, "Ge with 3 bonds": 2, "Ge with 2 bonds": 2, "Se with 3 bonds": 3, "Se with 1 bonds": 2}}, "definitions": "A cell's barrier is the highest top on the lowest chain of hops found that takes the guest from its lowest site to a site at least 10 Å away, and counts from the lowest site. The search, in r²SCAN, pulled the guest from the low sites in many directions, ran elastic bands between some of them, converged the saddles that mattered, and relaxed to both sides of each. The other methods were run only at the first site and r²SCAN's one or two highest tops, so they can miss their own highest. It's that atom's own barrier, with no field and no other defect. The charge is the whole cell's, and the barrier has no correction for its images. The film's strain energy is that of its atoms as they stand, with the guest taken away, over the untouched film. Its lasting change compares the last site with the first, each emptied and relaxed. Two of the film's atoms count as bonded up to 0.33 Å over their covalent radii's sum, unless both are Si, Ge, B or P and they share two or more N, O or C neighbours. A bond is listed as broken or made only if their distance also changes by over 0.5 Å, and a metal's contacts with metals, Si or Ge aren't listed.", "this_charge's_mean_energy_over_the_stablest_at_mid-gap_eV": {"r²SCAN": 0.17, "HSE06": 0.01}, "mean_barrier_eV": {"r²SCAN": 0.79, "r²SCAN+rVV10": 0.79, "PBEsol": 0.75, "HSE06": 0.71, "DD-PBE0": 0.73}, "methods_spread_percent_of_r²SCAN's": 10, "methods_agree_on_the_cells'_order": true, "rates": {"about": "log₁₀ of the rate a second of such a move, from each method's mean barrier, with an assumed prefactor of 10¹³ a second, no field, and the film and the charge unchanged. An error of 0.2 eV is 1.5 powers of ten at 400 °C.", "100 °C": {"r²SCAN": 2.3, "r²SCAN+rVV10": 2.3, "PBEsol": 2.9, "HSE06": 3.4, "DD-PBE0": 3.1, "r²SCAN's_slowest_and_fastest_cells": [0.9, 3.8]}, "400 °C": {"r²SCAN": 7.1, "r²SCAN+rVV10": 7.1, "PBEsol": 7.4, "HSE06": 7.7, "DD-PBE0": 7.5, "r²SCAN's_slowest_and_fastest_cells": [6.3, 7.9]}}, "by_cell": {"cell 1": {"search": "168 pulls and 11 bands met 94 sites and 23 converged saddles, in 10,571 force calls, of which the last 4,149 gained little or nothing.", "barrier_eV": {"r²SCAN": 0.89, "r²SCAN+rVV10": 0.9, "PBEsol": 0.79, "HSE06": 0.84, "DD-PBE0": 0.87}, "r²SCAN": {"lowest_site": {"film's_bonds_changed": "none", "neighbours_Å": "Se 2.44, Se 2.46, Se 3.08", "guest's_Bader_charge_e": 0.04, "cell's_moment_μB": 0, "film's_strain_energy_eV": 0.32, "atoms_within_3.6_Å_of_the_guest_xyz": "Se -1.08 -0.69 -2.07; Se 0.79 0.33 2.31; Se 0.18 3.07 0.09; As -2.82 -0.76 1.21; Se 0.26 -3.19 0.11; Ge -1.31 -0.49 3.17"}, "highest_top": {"distance_from_the_lowest_site_Å": 7.0, "film's_bonds_changed_since_then": "none", "neighbours_Å": "Se 2.48, Se 2.52, Se 2.75, Se 3.14", "guest's_Bader_charge_e": 0.05, "cell's_moment_μB": 0, "film's_strain_energy_eV": 0.62, "atoms_within_3.6_Å_of_the_guest_xyz": "Se -2.14 0.29 -1.22; Se 1.01 0.87 2.13; Se 2.47 -0.42 -1.12; Se 0.68 2.95 -0.83; Se -0.65 -3.14 -0.63; Ge -2.64 -1.90 -0.60; Ge 0.19 2.97 1.50"}, "hops": [{"top_eV": 0.73, "neighbours_at_the_top_Å": "Se 2.44, Se 2.53, Se 2.66", "next_site_eV": 0.36, "neighbours_there_Å": "Se 2.40, Se 2.41", "guest_moves_Å": 4.3, "film's_largest_move_Å": 0.4, "lesser_sites_passed": 2}, {"top_eV": 0.7, "neighbours_at_the_top_Å": "Se 2.44, Se 2.55, Se 2.70", "next_site_eV": 0.44, "neighbours_there_Å": "Se 2.42, Se 2.47, Se 2.99", "guest_moves_Å": 1.9, "film's_largest_move_Å": 0.5}, {"top_eV": 0.89, "neighbours_at_the_top_Å": "Se 2.48, Se 2.52, Se 2.75, Se 3.14", "next_site_eV": 0.71, "neighbours_there_Å": "Se 2.46, Se 2.46, Se 2.95, Se 3.10, Se 3.11", "guest_moves_Å": 3.2, "film's_largest_move_Å": 0.5, "lesser_sites_passed": 1}, {"top_eV": 0.88, "neighbours_at_the_top_Å": "Se 2.43, Se 2.52, Se 2.84", "next_site_eV": 0.55, "neighbours_there_Å": "Se 2.40, Se 2.42, Se 3.01", "guest_moves_Å": 1.8, "film's_largest_move_Å": 0.8}, {"top_eV": 0.74, "neighbours_at_the_top_Å": "Se 2.51, Se 2.56, Se 2.65, As 3.01", "next_site_eV": 0.38, "neighbours_there_Å": "As 2.40, Se 2.50, Se 2.92", "guest_moves_Å": 2.2, "film's_largest_move_Å": 0.6}, {"top_eV": 0.8, "neighbours_at_the_top_Å": "Se 2.51, As 2.69, Se 2.72, Se 2.94, Se 3.08", "next_site_eV": 0.56, "neighbours_there_Å": "Se 2.43, Se 2.47, Se 2.69", "guest_moves_Å": 2.5, "film's_largest_move_Å": 0.5}], "film's_bonds_changed_at_the_end": "none", "lasting_change_in_the_film_eV": 0.0}}, "cell 2": {"search": "5 paths that a learned potential proposed, 135 pulls (1 of them drawing together atoms of the film that had lost a bond) and 15 bands met 71 sites and 15 converged saddles, in 7,967 force calls, of which the last 3,794 gained little or nothing.", "barrier_eV": {"r²SCAN": 0.68, "r²SCAN+rVV10": 0.69, "PBEsol": 0.71, "HSE06": 0.58, "DD-PBE0": 0.59}, "r²SCAN": {"lowest_site": {"film's_bonds_changed": {"broken": {"As–As": 1, "As–Se": 1}, "made": {"As–Se": 1}}, "neighbours_Å": "Se 2.46, As 2.58, As 2.58, Se 2.58", "guest's_Bader_charge_e": -0.02, "cell's_moment_μB": 0, "lowest_empty_level": {"over_the_film's_valence_edge_eV": 0.56, "share_on_the_guest": 0.14}, "film's_strain_energy_eV": 1.26, "atoms_within_3.6_Å_of_the_guest_xyz": "Se 1.92 -1.30 -0.84; As 0.13 0.11 2.57; As -0.35 0.40 -2.52; Se -2.31 1.03 0.53"}, "highest_top": {"distance_from_the_lowest_site_Å": 9.1, "film's_bonds_changed_since_then": {"broken": {"As–Se": 1}, "made": {"As–As": 1, "As–Se": 1}}, "neighbours_Å": "Se 2.51, Se 2.55, Se 2.58", "guest's_Bader_charge_e": 0.06, "cell's_moment_μB": 0, "film's_strain_energy_eV": 0.39, "atoms_within_3.6_Å_of_the_guest_xyz": "Se -1.08 -1.31 -1.85; Se 0.12 -1.27 2.20; Se 0.93 2.40 -0.21; As -0.50 2.64 1.71; Se 2.25 -2.67 -0.51"}, "hops": [{"top_eV": 0.45, "neighbours_at_the_top_Å": "As 2.42, As 2.53, Se 2.78", "next_site_eV": 0.24, "neighbours_there_Å": "As 2.42, As 2.46", "guest_moves_Å": 0.5, "film's_largest_move_Å": 1.5}, {"top_eV": 0.5, "neighbours_at_the_top_Å": "As 2.42, Se 2.63, As 2.77, Se 2.77", "next_site_eV": 0.28, "neighbours_there_Å": "As 2.38, Se 2.58, Se 2.77, As 3.06", "guest_moves_Å": 1.5, "film's_largest_move_Å": 0.9}, {"top_eV": 0.51, "neighbours_at_the_top_Å": "As 2.36, Se 2.61, Se 2.81, Ge 3.14", "next_site_eV": 0.06, "neighbours_there_Å": "As 2.37, Se 2.45, Ge 3.05", "guest_moves_Å": 3.6, "film's_largest_move_Å": 0.8, "lesser_sites_passed": 1}, {"top_eV": 0.5, "neighbours_at_the_top_Å": "As 2.48, Se 2.58, As 2.81, Se 2.92", "next_site_eV": 0.19, "neighbours_there_Å": "As 2.51, Se 2.59, As 2.80, Se 2.99, As 3.00", "guest_moves_Å": 3.2, "film's_largest_move_Å": 0.8, "lesser_sites_passed": 1}, {"top_eV": 0.47, "neighbours_at_the_top_Å": "As 2.45, Se 2.50, As 3.06", "next_site_eV": 0.26, "neighbours_there_Å": "As 2.38, Se 2.48, Se 2.96", "guest_moves_Å": 2.8, "film's_largest_move_Å": 0.4}, {"top_eV": 0.68, "top_is": "a site with next to no barrier beside it", "neighbours_at_the_top_Å": "Se 2.51, Se 2.55, Se 2.58", "next_site_eV": 0.56, "neighbours_there_Å": "Se 2.41, Se 2.42", "guest_moves_Å": 5.8, "film's_largest_move_Å": 0.6, "lesser_sites_passed": 3}], "film's_bonds_changed_at_the_end": {"broken": {"As–Se": 1}, "made": {"As–As": 1, "As–Se": 1}}, "lasting_change_in_the_film_eV": 0.0}}}, "doubts": ["Some of these results are doubtful; see the notes after them."], "notes_on_the_results": {"doubts": ["At the lowest site in cell 2, the guest binds to or undoes a flaw of the cell's own (Se with 1 bonds, Se with 3 bonds), which may hold some of the charge, and may be rarer in a real film."]}, "run_times": ["further relaxations at one charge, in r²SCAN at the searches' cutoff, in our DFT code, 2 runs (101 atoms): 148 to 165 s each on one H100.", "a stretch of the search for hops, in r²SCAN at the searches' cutoff, in our DFT code, 3 runs (101 atoms): 436 to 1,269 s each on one H100.", "bands that could complete a lower chain, in r²SCAN at the searches' cutoff, in our DFT code, 2 runs (101 atoms): 24 to 25 s each on one H100.", "single points in r²SCAN, with the search for lower states, in our DFT code, 6 runs (100 to 101 atoms): 486 to 1,782 s each on 8 vCPUs (AMD EPYC 9755).", "single points in r²SCAN, then r²SCAN+rVV10, then PBEsol, with the search for lower states, in our DFT code, 6 runs (101 atoms): 535 to 783 s each on 8 vCPUs (AMD EPYC 9755).", "single points in HSE06, then DD-PBE0, with the search for lower states, in our DFT code, 6 runs (101 atoms): 46 to 70 s each on one H100.", "relaxations of the film with the guest taken out, in r²SCAN at the searches' cutoff, in our DFT code, 2 runs (100 atoms): 696 to 754 s each on 4 vCPUs (AMD EPYC 9755).", "searches for saddles and their ends with a learned potential, and not DFT, 2 runs (101 atoms): 310 to 344 s each on one shared H100.", "saddles from proposed paths, in r²SCAN at the searches' cutoff, in our DFT code (101 atoms): 153 s on one H100."]}